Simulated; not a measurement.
{"material": "amorphous SiO₂/largely crystalline HfO₂ with an oxide layer of 75% Tb and 25% Ti", "family": "dipole layers between amorphous silica and largely crystalline hafnia", "design": {"dopant": "Ti", "codopant": "Tb", "share": 75}, "added_cations_1e14_per_cm2": {"Tb": 5.44, "Ti": 1.81}, "method": "Learned potentials made this structure. NEP89 quenched the two films, and PET-MAD relaxed them, and then, with every mass set to 25 u, melted the middle of the stack at 5000 K, held it at 3200 K for 4.5 ps, cooled it to 1400 K in 9 ps and then to 100 K, and relaxed it. r²SCAN in our DFT code at 500 eV (PAW, Γ point, dipole correction) then relaxed it for up to 12 steps, towards 0.12 eV/Å. Atoms tagged 0 stayed where the potentials put them, and those tagged 2 moved as one body. The undoped stacks' and crystalline oxides' values were calculated beforehand in our DFT code, with the same PAW files. A threshold shift is the vacuum step of a blank, which is the same stack with a layer of HfO₂, less this stack's. The learned potential is poor for open 4f shells, so it melted Y in place of Tb, and only the DFT relaxation tells the two apart. There Tb is trivalent, with its 4f electrons held in the core, so their levels are left out of the gap.", "check_against_measurements": "This method missed its check: for six elements, differences between mean shifts were 0.32 V off, where 0.25 was allowed and predicting no change gives 0.44. That supports a large change's direction, and not its size. The other quantities are unchecked. No measured shift was compared for Tb. Measured with Ti alone, in other stacks: about +0.25 V for 1 nm of its oxide (Maeng et al., Applied Physics Letters 96, 082905, 2010).", "limits": "There is no silicon channel, gate metal or fixed charge, and the layer was put at the interface by hand. The potentials have no explicit long-range electrostatics. PET-MAD's energies favour large dipoles more than r²SCAN's do, so it probably exaggerates differences between layers. The slab's free faces can set its gap. The melt's height is fixed by an assumed volume for each oxide, which the added thickness mostly repeats.", "note": "This is one small glass. Its step scatters from glass to glass by 0.6 to 1.2 V, depending on the layer, so only the mean of many is a prediction. A state's shares are as our DFT code divides it among the atoms, and another division would give other shares.", "caution": "Some of these results are doubtful; see the notes after them.", "zero_of_the_shifts": "The blank only adds HfO₂ to HfO₂, which should shift nothing, yet its vacuum step lies 0.26 ± 0.05 V from that of the stack with no layer, for an unknown cause. So the zero of these shifts is unsure by about that much, and those from the blank were mostly more negative than the measured ones. This layer's mean shift is negative from the blank and positive from the stack with no layer, so the calculation doesn't show which way it moves a threshold.", "threshold_shift_of_all_cells_V": {"mean": -0.257, "standard_error": 0.068, "cells": 128, "mean_from_the_stack_with_no_layer": 0.008}, "r2SCAN": {"vacuum_step_hafnia_less_silica_eV": -1.395, "slab_gap_eV": 3.369, "highest_filled_state_shares": {"O": 0.95, "Si": 0.03, "Hf": 0.0, "Tb": 0.01, "Ti": 0.0}, "lowest_empty_state_shares": {"O": 0.21, "Si": 0.0, "Hf": 0.09, "Tb": 0.01, "Ti": 0.7}, "threshold_shift_V": 0.941, "largest_force_left_eV_per_angstrom": 0.099, "dopants": {"Tb": {"effective_coordination_number": 5.31, "oxygen_bond_angstrom": 2.282, "share_of_its_oxygens_on_Si": 0.5, "share_of_its_oxygens_on_Hf": 0.61}, "Ti": {"effective_coordination_number": 4.45, "oxygen_bond_angstrom": 1.899, "share_of_its_oxygens_on_Si": 0.3, "share_of_its_oxygens_on_Hf": 0.6}}, "Si_O_Si_bridges": 40, "oxygens_on_one_Si": 16, "O_O_bonds": 0}, "structure_from_the_learned_potentials": {"cell_angstrom": [10.5, 10.5, 30.0], "elements": "O O Si Si Si O O O Si O O Si O O Si O Si O Si Si O O O O O Si O Si O O O O Si O Si Si O O Si O O O O Si O O O O O O Si O O Si O O O O O O Si O Si O Si Si O O O Si Si O O O O O O O Hf O O Hf O Hf O Hf Hf O Hf O Hf Hf O O Hf O O O Hf O O O O O O Hf O O Hf O O Hf O O Hf O Hf O Hf O Hf Hf Hf O Hf O Hf O O O Hf O O O O O O O O O Hf O O Hf O O O O O O Tb O Tb Tb O O O Ti Tb O Tb O Ti Tb O", "tags": "111000111001100110111010000111100000001000100111101011110011111010111000221111211121221112211211222122211221112111112111122122111212121122111112111111111111111111111", "positions_angstrom": [[5.495, 8.983, 10.941], [9.634, 0.857, 10.802], [0.714, 6.441, 11.559], [5.177, 0.056, 7.23], [10.236, 8.836, 7.616], [8.065, 0.122, 8.929], [1.184, 4.496, 15.373], [1.743, 9.913, 10.534], [6.007, 2.603, 11.694], [1.141, 4.42, 8.01], [4.697, 5.555, 6.049], [0.823, 5.763, 14.442], [7.329, 2.905, 12.567], [2.021, 5.082, 5.645], [1.091, 3.98, 6.443], [1.151, 7.916, 12.016], [9.48, 2.09, 16.197], [6.965, 6.523, 7.193], [9.117, 10.073, 10.023], [4.828, 4.916, 9.835], [1.232, 6.179, 10.032], [5.476, 10.496, 8.793], [8.044, 6.911, 9.534], [4.266, 1.364, 6.831], [8.49, 2.088, 7.2], [3.159, 6.142, 6.175], [2.283, 10.496, 5.86], [5.261, 10.5, 10.379], [1.188, 5.469, 12.796], [1.472, 1.941, 10.916], [4.991, 6.403, 10.462], [9.384, 10.019, 6.82], [2.674, 8.983, 6.373], [4.204, 9.258, 6.951], [2.622, 1.268, 6.843], [8.585, 3.684, 6.857], [8.774, 4.814, 8.037], [2.877, 6.382, 7.762], [2.3, 0.853, 10.038], [6.706, 0.15, 6.624], [2.934, 7.616, 5.491], [1.292, 8.655, 7.205], [3.458, 9.24, 12.437], [8.154, 0.487, 7.351], [1.854, 2.555, 6.265], [8.538, 9.002, 11.09], [3.243, 4.629, 9.625], [8.694, 0.736, 15.744], [5.597, 3.79, 10.708], [9.471, 7.399, 7.423], [4.599, 2.701, 14.271], [7.084, 4.106, 6.266], [7.066, 7.059, 11.932], [10.442, 2.065, 11.538], [6.282, 1.079, 11.11], [8.592, 3.246, 15.405], [10.009, 3.853, 6.01], [5.543, 4.683, 8.413], [6.045, 2.532, 14.999], [9.575, 6.455, 11.574], [8.352, 7.388, 11.037], [9.162, 9.706, 13.95], [1.919, 9.312, 12.019], [2.164, 1.002, 8.403], [5.499, 7.458, 11.62], [2.068, 5.464, 8.826], [9.947, 3.56, 11.33], [3.846, 0.811, 10.522], [4.736, 2.461, 12.693], [8.352, 6.4, 8.055], [6.032, 5.204, 6.94], [10.206, 9.215, 9.197], [9.331, 3.352, 22.864], [1.825, 10.212, 22.245], [0.58, 1.062, 19.825], [3.499, 9.021, 15.699], [5.331, 8.548, 18.914], [4.042, 6.814, 17.002], [3.267, 8.613, 22.694], [8.052, 7.344, 17.862], [4.444, 0.698, 17.305], [9.351, 10.155, 19.983], [9.909, 8.696, 24.509], [5.889, 3.842, 21.652], [1.855, 1.617, 24.17], [3.036, 1.576, 22.507], [1.786, 8.033, 16.708], [4.977, 5.815, 21.664], [9.55, 6.07, 18.138], [4.085, 3.394, 22.66], [8.642, 1.433, 22.659], [2.075, 10.163, 19.939], [2.967, 8.379, 20.74], [6.766, 4.768, 23.405], [5.933, 0.018, 21.69], [2.373, 5.093, 20.574], [9.722, 7.046, 22.623], [7.168, 7.759, 24.435], [5.893, 6.632, 23.484], [6.102, 8.817, 16.472], [9.836, 10.187, 22.369], [1.46, 3.568, 22.371], [1.936, 8.664, 24.324], [6.553, 1.99, 22.223], [6.892, 2.416, 18.124], [0.582, 6.939, 24.084], [1.679, 6.828, 22.385], [9.856, 6.558, 19.994], [6.091, 7.492, 20.459], [1.765, 6.618, 18.427], [1.848, 5.043, 24.393], [5.008, 2.11, 18.637], [8.62, 1.491, 20.608], [10.281, 4.051, 19.584], [6.145, 7.01, 17.343], [7.546, 9.144, 20.803], [8.675, 5.256, 22.625], [3.501, 1.558, 14.74], [1.417, 3.093, 20.027], [1.923, 6.902, 14.948], [1.246, 6.992, 20.302], [2.979, 5.189, 22.685], [0.467, 3.401, 24.065], [10.04, 1.806, 13.151], [8.338, 8.555, 23.03], [9.851, 1.436, 24.352], [6.737, 3.794, 16.474], [7.771, 4.277, 20.915], [2.635, 9.38, 18.156], [7.335, 10.349, 23.028], [3.932, 10.142, 14.113], [9.872, 5.226, 24.405], [0.492, 1.781, 15.627], [5.352, 8.404, 22.247], [8.127, 4.658, 17.852], [5.813, 6.043, 19.115], [3.897, 6.779, 23.745], [4.263, 0.036, 22.932], [3.86, 4.076, 14.664], [7.397, 6.859, 21.995], [8.518, 3.109, 19.248], [2.899, 1.559, 20.537], [5.38, 0.668, 19.97], [0.643, 10.286, 23.958], [9.612, 2.354, 17.753], [2.41, 3.284, 18.348], [4.796, 3.721, 17.253], [4.79, 7.142, 13.021], [10.384, 7.301, 16.822], [0.612, 9.529, 15.867], [2.308, 2.934, 16.118], [5.796, 10.345, 13.913], [4.15, 6.238, 14.794], [3.733, 5.21, 18.687], [8.958, 9.97, 18.189], [6.274, 5.655, 15.831], [1.443, 10.291, 13.248], [0.086, 0.146, 14.438], [8.874, 8.964, 16.355], [4.86, 3.583, 19.987], [7.608, 0.92, 13.778], [0.498, 8.926, 20.045], [4.532, 9.43, 17.36], [9.112, 4.142, 13.205], [9.733, 5.912, 14.394]]}, "structure_after_r2SCAN": {"cell_angstrom": [10.5, 10.5, 30.0], "elements": "O O Si Si Si O O O Si O O Si O O Si O Si O Si Si O O O O O Si O Si O O O O Si O Si Si O O Si O O O O Si O O O O O O Si O O Si O O O O O O Si O Si O Si Si O O O Si Si O O O O O O O Hf O O Hf O Hf O Hf Hf O Hf O Hf Hf O O Hf O O O Hf O O O O O O Hf O O Hf O O Hf O O Hf O Hf O Hf O Hf Hf Hf O Hf O Hf O O O Hf O O O O O O O O O Hf O O Hf O O O O O O Tb O Tb Tb O O O Ti Tb O Tb O Ti Tb O", "tags": "111000111001100110111010000111100000001000100111101011110011111010111000221111211121221112211211222122211221112111112111122122111212121122111112111111111111111111111", "positions_angstrom": [[5.469, 9.042, 10.974], [9.645, 0.874, 10.799], [0.656, 6.472, 11.532], [5.177, 0.056, 7.23], [10.236, 8.836, 7.616], [8.065, 0.122, 8.929], [1.241, 4.848, 15.497], [1.709, 9.949, 10.524], [5.982, 2.675, 11.636], [1.141, 4.42, 8.01], [4.697, 5.555, 6.049], [0.73, 5.971, 14.443], [7.287, 2.988, 12.525], [2.021, 5.082, 5.645], [1.091, 3.98, 6.443], [0.969, 7.984, 11.977], [9.319, 2.304, 16.126], [6.965, 6.523, 7.193], [9.125, 10.085, 10.023], [4.814, 4.983, 9.809], [1.224, 6.196, 10.028], [5.476, 10.496, 8.793], [8.018, 6.928, 9.52], [4.266, 1.364, 6.831], [8.49, 2.088, 7.2], [3.159, 6.142, 6.175], [2.283, 10.496, 5.86], [5.249, 10.539, 10.374], [1.123, 5.55, 12.815], [1.469, 1.996, 10.873], [4.977, 6.497, 10.357], [9.384, 10.019, 6.82], [2.674, 8.983, 6.373], [4.204, 9.258, 6.951], [2.622, 1.268, 6.843], [8.585, 3.684, 6.857], [8.774, 4.814, 8.037], [2.877, 6.382, 7.762], [2.286, 0.876, 10.033], [6.706, 0.15, 6.624], [2.934, 7.616, 5.491], [1.292, 8.655, 7.205], [3.337, 9.17, 12.449], [8.154, 0.487, 7.351], [1.854, 2.555, 6.265], [8.539, 9.009, 11.083], [3.238, 4.648, 9.636], [8.57, 0.935, 15.66], [5.595, 3.908, 10.719], [9.471, 7.399, 7.423], [4.474, 2.804, 14.157], [7.084, 4.106, 6.266], [7.023, 7.089, 11.909], [10.43, 2.146, 11.458], [6.272, 1.146, 11.066], [8.437, 3.45, 15.327], [10.009, 3.853, 6.01], [5.543, 4.683, 8.413], [5.896, 2.678, 14.942], [9.511, 6.423, 11.55], [8.315, 7.404, 11.022], [9.064, 9.903, 13.875], [1.815, 9.334, 12.008], [2.164, 1.002, 8.403], [5.461, 7.49, 11.576], [2.068, 5.464, 8.826], [9.914, 3.624, 11.186], [3.828, 0.825, 10.529], [4.694, 2.491, 12.604], [8.352, 6.4, 8.055], [6.032, 5.204, 6.94], [10.206, 9.215, 9.197], [9.126, 3.645, 22.773], [1.62, 10.506, 22.154], [0.374, 1.358, 19.767], [3.333, 9.293, 15.677], [5.114, 8.82, 18.853], [3.849, 7.066, 16.9], [3.063, 8.906, 22.602], [7.875, 7.546, 17.717], [4.2, 1.016, 17.229], [9.141, 10.432, 19.896], [9.705, 8.99, 24.417], [5.698, 4.121, 21.582], [1.651, 1.911, 24.079], [2.832, 1.87, 22.416], [1.652, 8.275, 16.647], [4.777, 6.116, 21.566], [9.38, 6.284, 18.037], [3.88, 3.688, 22.568], [8.438, 1.727, 22.568], [1.869, 10.452, 19.857], [2.761, 8.678, 20.658], [6.562, 5.062, 23.313], [5.734, 0.289, 21.595], [2.154, 5.377, 20.49], [9.517, 7.34, 22.532], [6.964, 8.053, 24.344], [5.688, 6.926, 23.392], [5.928, 9.119, 16.435], [9.631, 10.481, 22.277], [1.256, 3.862, 22.279], [1.732, 8.958, 24.232], [6.346, 2.276, 22.134], [6.627, 2.712, 18.072], [0.378, 7.232, 23.992], [1.474, 7.121, 22.294], [9.666, 6.822, 19.89], [5.888, 7.748, 20.369], [1.618, 6.912, 18.368], [1.644, 5.337, 24.302], [4.727, 2.417, 18.588], [8.403, 1.77, 20.519], [10.094, 4.327, 19.377], [5.942, 7.284, 17.235], [7.354, 9.42, 20.719], [8.471, 5.549, 22.534], [3.347, 1.7, 14.622], [1.199, 3.372, 19.943], [1.757, 7.214, 14.832], [1.045, 7.283, 20.219], [2.775, 5.482, 22.593], [0.263, 3.694, 23.973], [10.065, 1.98, 13.081], [8.134, 8.849, 22.939], [9.647, 1.729, 24.261], [6.547, 4.016, 16.379], [7.581, 4.564, 20.824], [2.447, 9.661, 18.094], [7.131, 10.643, 22.937], [3.746, 10.279, 14.023], [9.667, 5.52, 24.314], [0.344, 2.039, 15.582], [5.148, 8.697, 22.155], [7.943, 4.884, 17.724], [5.638, 6.314, 19.008], [3.693, 7.073, 23.654], [4.059, 0.33, 22.84], [3.737, 4.186, 14.483], [7.196, 7.155, 21.913], [8.286, 3.369, 19.142], [2.712, 1.844, 20.446], [5.174, 0.96, 19.883], [0.439, 10.579, 23.867], [9.349, 2.517, 17.696], [2.299, 3.483, 18.319], [4.566, 3.978, 17.125], [4.724, 7.105, 12.934], [10.246, 7.52, 16.747], [0.469, 9.779, 15.825], [2.244, 3.106, 16.072], [5.618, 10.442, 13.849], [3.942, 6.327, 14.713], [3.53, 5.498, 18.595], [8.754, 10.193, 18.111], [6.071, 5.88, 15.762], [1.371, 10.373, 13.207], [-0.023, 0.356, 14.363], [8.731, 9.17, 16.268], [4.676, 3.906, 19.914], [7.42, 1.037, 13.744], [0.293, 9.216, 19.966], [4.364, 9.747, 17.308], [9.076, 4.256, 13.081], [9.642, 6.013, 14.374]]}, "notes_on_the_results": {"known_limit": "Where our DFT code holds a lanthanide's 4f shell in the core, it uses pslibrary's PAW files with an added f projector. That projector was set by agreement with VASP, so a repeat in VASP isn't wholly independent. "}, "run_times": ["melt and quench of 2 cells with the learned potential PET-MAD, 64 runs (165 atoms): 2,053 to 5,616 s each on 4 vCPUs (AMD EPYC, Intel Xeon).", "r²SCAN relaxation in our DFT code, 128 runs (165 atoms): 130 to 933 s each on 16 vCPUs (AMD EPYC, Intel Xeon).", "HSE06 single point in our DFT code, 4 runs (165 atoms): 661 to 766 s each on 16 vCPUs (AMD EPYC)."]}